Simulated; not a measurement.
{"fragment": "SiCl3N(CH3)2", "formula": "SiC2H6NCl3", "face": "CoSi(100)", "about": "Part of a network of reactions for the thermal atomic layer deposition of CoSi on itself. The slab was cut from the crystal at rev-vdW-DF2's lattice (a = 4.419 Å), and is 7.5 Å thick, with its lowest 50% of atoms held and Co and Si outermost. In rev-vdW-DF2 it had the lowest surface energy, by only 1 to 3%, of 29 endings of 6 low-index faces that aren't polar, each in its smallest cell, at chemical potentials midway between those of the film's equilibria with its two neighbouring solids. In rev-vdW-DF2's tests of this slab with Cl, CO and an adatom, a finer k-mesh than the energies' moved an energy of adsorption by up to 0.008 eV (0.5%), a wider cell (where the site was the same) by 0.005 eV (0.3%), and more held layers by 0.01 eV (0.7%), where the percentages are of those energies' mean size. The clean slab has no moment in rev-vdW-DF2, but r²SCAN+rVV10 has a magnetic state that is 20 meV an atom lower, which isn't used.", "method": "Plane-wave PAW DFT. rev-vdW-DF2 made the structures and vibrations, from starts that learned potentials proposed, and r²SCAN+rVV10, optB88-vdW and RPBE are single points on those structures. optB88-vdW is close kin to rev-vdW-DF2, so their agreement shows little, and RPBE has no dispersion, so it binds large fragments too weakly. A star marks what is adsorbed. Each fragment is alone in its cell on a clean face, where a film that grows is crowded and rough. Energies are electronic, with no zero-point energy unless they say so. The slab is Co48Si48, with its lowest 48 atoms held, in a cell of 1.17 nm² by 25 Å, with a dipole correction. Its k-mesh is 2×2 shifted for structures and 3×3 for energies, which are extrapolated from a Gaussian smearing of 0.2 eV. Each energy had a search for lower electronic states. rev-vdW-DF2's also tested for a magnet, and the other methods have spin only where it found one. Free molecules and solids were relaxed in rev-vdW-DF2 too, in cells and meshes of their own, and each method has one cutoff for them and the slab. Atoms count as bonded within 1.22 times the sum of their covalent radii plus 0.1 Å, and hollows of different stacking aren't told apart. Wavenumbers are with the slab held still, so by the reduced mass the stretch of a bond to one of its atoms is too low, by up to about half where that atom is much the lighter.", "search": "The learned potential PET-MAD relaxed 112 starts, which were made by bringing the free molecule down onto the face, so a form that lies behind a barrier isn't among them. It then tried 96 changes to the lowest. Another learned potential relaxed 144 more starts. DFT relaxed 5 of the proposed structures.", "known_errors": ["Against 9 binding energies of H, O and small molecules on Ru, Rh and Ir, derived from measurements, the mean absolute error was 0.33 eV (29% of the mean size) in rev-vdW-DF2, 0.49 (43%) in r²SCAN+rVV10, 0.33 (29%) in optB88-vdW and 0.29 (25%) in RPBE. In rev-vdW-DF2, all of them were too strong. RPBE's error is mostly that of NH₃ and two alkanes, which it binds too weakly or not at all. In rev-vdW-DF2, 7 differences between them of over 0.2 eV (0.61 on average) were 25% off, and 100% had the right sign. So rev-vdW-DF2 missed our pass mark (0.2 eV and 25%, with differences under 50% off and 85% right in sign). Trends between faces are barely tested. No measured case had a halogen, a precursor or a large ligand, or was on Mo or a compound.", "A random 75 early fragments were searched again, about three times as hard and from another seed. In rev-vdW-DF2 that found a state over 0.1 eV lower (3% of a mean formation energy) in 6 of them, by at most 0.8 eV. The larger ones among them had had about 50 to 65 starts on PET-MAD, where later ones have 112."], "adsorption_energy_eV": {"reaction": "SiCl3N(CH3)2(g) → SiCl3N(CH3)2*", "rev-vdW-DF2": -1.02, "r²SCAN+rVV10": -1.17, "optB88-vdW": -1.12, "RPBE": 0.33, "range": "1.50 eV, 165% of their mean size (0.15 eV without RPBE)", "signs": "differ, but only by RPBE's"}, "formation_energy_eV": {"reaction": "2 CH4(g) + NH3(g) + SiH4(g) + 3 HCl(g) → SiCl3N(CH3)2* + 6 H2(g)", "rev-vdW-DF2": -2.1, "r²SCAN+rVV10": -2.17, "optB88-vdW": -2.33, "RPBE": 0.14, "range": "2.47 eV, 147% of their mean size (0.23 eV without RPBE)", "signs": "differ, but only by RPBE's"}, "desorption": {"about": "Whole, by detailed balance with an ideal gas, assuming that every collision sticks with no barrier, on 15 sites a nm². It may react sooner. The adsorbate's atoms vibrate harmonically on a rigid slab, with imaginary modes and those under 50 cm⁻¹ raised to that, which understates the entropy of what is loosely bound.", "°C": [200, 300, 400], "rev-vdW-DF2_zero_point_change_on_adsorbing_eV": 0.01, "free_energy_of_adsorption_at_10_Pa_eV": {"rev-vdW-DF2": [0.36, 0.64, 0.91], "r²SCAN+rVV10": [0.21, 0.49, 0.76], "optB88-vdW": [0.26, 0.54, 0.81]}, "log10_rate_constant_per_s": {"rev-vdW-DF2": [7.7, 9.4, 10.5], "r²SCAN+rVV10": [6.0, 8.0, 9.4], "optB88-vdW": [6.6, 8.5, 9.8], "range": [1.7, 1.4, 1.1]}, "unbound_at_this_structure_or_too_weakly_bound_for_a_rate_in": ["RPBE"]}, "in_rev-vdW-DF2": {"bonded": "Cl to 1 Co", "bonds_to_the_slab_Å": {"Cl11–Co(s)": [2.4]}, "own_bonds_Å": {"C1–N5": 1.47, "N5–C6": 1.47, "N5–Si10": 1.71, "Si10–Cl11": 2.08, "Si10–Cl12": 2.06, "Si10–Cl13": 2.04}, "bader_charge_e": -0.0, "bader_charges_e": {"C1": 0.32, "N5": -1.46, "C6": 0.31, "Si10": 2.9, "Cl11": -0.72, "Cl12": -0.73, "Cl13": -0.74}, "work_function_eV": {"clean": 4.79, "with_it": 4.2}, "d_band_centre_of_the_bonded_atoms_when_clean_eV": -1.05, "largest_move_of_a_slab_atom_Å": 0.1, "wavenumbers_cm-1": "24 29 42 55 66 84 121 141 152 169 189 212 215 229 312 316 348 433 537 583 690 960 1041 1068 1118 1129 1254 1385 1402 1414 1426 1432 1453 2795 2899 2924 2955 3021 3039", "poses_and_their_eV_above_it_on_the_structures_mesh": [["Cl to 1 Co", 0.0], ["N to 1 Co", 0.04], ["Cl to 1 Co", 0.05]], "structure_Å": "C1 0.00 0.00 3.05; H2 -0.58 0.60 2.32; H3 -0.35 0.25 4.07; H4 -0.20 -1.06 2.85; N5 1.43 0.30 2.88; C6 1.72 1.73 3.03; H7 1.43 2.10 4.03; H8 1.15 2.30 2.26; H9 2.79 1.94 2.86; Si10 2.61 -0.82 3.39; Cl11 4.39 -0.43 2.38; Cl12 3.10 -0.65 5.38; Cl13 2.02 -2.73 3.01; Co(s) 4.03 -0.69 0.02"}, "run_times": ["a search for a fragment's poses with the learned potential PET-MAD (109 atoms): 1,344 s on 16 vCPUs (AMD EPYC).", "relaxations with a learned potential, and not DFT (109 atoms): 33 s on one shared H100.", "rev-vdW-DF2 relaxation of a slab, 7 runs (96 to 109 atoms): 26 to 1,314 s each on 16 vCPUs (AMD EPYC, Intel Xeon).", "rev-vdW-DF2 single point on a slab, with a search for lower electronic states, 4 runs (96 to 109 atoms): 18 to 768 s each on 16 vCPUs (AMD EPYC).", "r²SCAN+rVV10 single point on a slab, with a search for lower electronic states, 2 runs (96 to 109 atoms): 131 to 173 s each on 16 vCPUs (AMD EPYC).", "optB88-vdW single point on a slab, with a search for lower electronic states, 2 runs (96 to 109 atoms): 42 to 83 s each on 16 vCPUs (AMD EPYC).", "RPBE single point on a slab, with a search for lower electronic states, 2 runs (96 to 109 atoms): 36 to 94 s each on 16 vCPUs (AMD EPYC).", "rev-vdW-DF2 force constants of an adsorbate by finite differences in the DFT code, 3 runs (109 atoms): 510 to 669 s each on 16 vCPUs (AMD EPYC, Intel Xeon)."]}